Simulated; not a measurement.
{"formula": "Cu4HgF12", "space_group": "Immm", "property": "electric field gradients and quadrupole couplings", "method": {"name": "r²SCAN", "program": "dft", "known_error": "These runs use the DFT code's usual PAW data, as the ground state did."}, "notes": ["The gradients are for atoms at rest. Vzz is the tensor's principal value of largest size. A coupling is the size of eQVzz/h, for the isotope's tabulated quadrupole moment Q (Stone, IAEA, INDC(NDS)-0833, 2021). A site's number counts its element's sites in the structure's order.", "Spin–orbit coupling is left out, which can move the gradients at and beside Hg. In our tests it moved some heavy elements' by next to nothing, and Bi's in Bi₂Se₃ by over half.", "We haven't compared a gradient at Hg with measurement, so the known error doesn't cover it.", "The gradients are those of the magnetic state, whose order, uneven filling of the orbitals or slight distortion can give a site a gradient or an asymmetry that the structure's symmetry forbids. Where it makes a site's atoms differ, the largest is given. An NQR line leaves out the hyperfine field of that order, which would split it.", "The remaining notes are on the crystal's structure and ground state.", "Without a U, r²SCAN can turn an insulating oxide or halide with moments into a metal.", "r²SCAN can give a metal moments that are too large, or that the real one lacks, and can choose the wrong order."], "caution": "Some of these results are doubtful; see the notes after them.", "structure": {"cell": {"a": 7.361, "b": 7.502, "c": 7.92}, "sites": [["Cu", "8k", 0.25, 0.25, 0.25], ["Hg", "2a", 0, 0, 0], ["F", "8l", 0, 0.2955, 0.2734], ["F", "8m", 0.1968, 0, 0.258], ["F", "8n", 0.212, 0.2304, 0]], "relaxed_in": "r²SCAN", "starting_structure": "a calculated one from the Alexandria database"}, "values": {"sites": {"Cu": {"Vzz_1e21_V_per_m2": -12.1, "asymmetry": 0.15, "isotope": "63Cu", "quadrupole_coupling_size_MHz": 64.2, "highest_NQR_line_MHz": 32.2}, "Hg": {"Vzz_1e21_V_per_m2": 15.1, "asymmetry": 0.19, "Vzz_axis": "along c", "isotope": "201Hg", "quadrupole_coupling_size_MHz": 141, "highest_NQR_line_MHz": 71.0}, "F1": {"Vzz_1e21_V_per_m2": 19.7, "asymmetry": 0.16}, "F2": {"Vzz_1e21_V_per_m2": 16.3, "asymmetry": 0.35}, "F3": {"Vzz_1e21_V_per_m2": 12.5, "asymmetry": 0.92}}}, "ground_state": {"method": "r²SCAN", "program": "dft", "energy_above_hull_meV_per_atom": 3, "magnetic_order": "antiferromagnetic"}, "notes_on_the_results": {"notes": ["At Cu, F1, F2 and F3, a coarser mesh of k-points may change the gradient by up to a quarter, or by 0.04 × 10²¹ V/m² where it is small.", "Where the asymmetry is near 1, Vzz's sign and axis say little.", "The remaining notes are on the crystal's structure and ground state.", "The crystal's relaxation began in space group I4/mmm with 17 atoms in the primitive cell, and didn't keep that symmetry."]}, "run_times": {"this_property": ["r²SCAN single point with electric field gradients (17 atoms, 864 k-points, spin-polarised): 1.8 min on 16 vCPUs (Intel Xeon).", "r²SCAN single point with electric field gradients on a coarser k-mesh as a check (17 atoms, 500 k-points, spin-polarised): 47 s on 16 vCPUs (Intel Xeon).", "Together these used 42 vCPU-minutes."]}}